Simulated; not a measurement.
{"formula": "Ta4ZnGe", "space_group": "P4/mcc", "property": "relaxed structure and formation energy", "method": {"name": "r²SCAN", "program": "dft", "known_error": "On alloys and other crystals with few anions or none in our tests, it missed measured formation enthalpies by 0.05 eV per atom and volumes by 1.5% on average. Its competing phases and elements may have used any of our builds. Put on one zero, their energies agreed within 0.13 meV per atom in nine of ten, but about one magnetic run in fifty ended in another state."}, "notes": ["A learned potential took the relaxation's first steps, and DFT finished it. No distortion of lower symmetry was looked for, except any that an order of spins or orbitals brings, so the crystal may be unstable against one.", "The values with spin–orbit coupling rest on a further run, with no atom moved. All the others leave it out.", "The hull is built from a list of measured and predicted phases of these elements, in the same method. Most of those were relaxed by a learned potential and then loosely by DFT, which in a few left the potential's cell as it was.", "In our tests the cohesive energies of 22 transition metals missed by 0.4 eV per atom on average, and a compound carries its elements' errors in proportion.", "The states at the Fermi level are averaged over about 0.1 eV.", "The formation energy is relative to bcc Ta, hcp Zn and diamond Ge.", "Our list of phases has no other structure of this formula, so none was compared."], "values": {"formation_energy_eV_per_atom": -0.212, "energy_above_hull_meV_per_atom": 56, "cohesive_energy_eV_per_atom": 6.41, "band_gap_eV": 0.0, "states_at_fermi_level_per_eV_per_atom": 0.53, "unenhanced_sommerfeld_coefficient_mJ_per_K2_per_mol_of_atoms": 1.24, "density_g_per_cm3": 14.38, "volume_Å3_per_atom": 16.59, "magnetic_order": "none", "formation_energy_with_spin_orbit_eV_per_atom": -0.219, "band_gap_with_spin_orbit_eV": 0.0, "states_at_fermi_level_with_spin_orbit_per_eV_per_atom": 0.58, "dimensions_of_bonding": 3, "is_polar": false, "nearest_neighbours_Å": {"Ge–Ge": 2.56, "Zn–Zn": 2.56, "Ta–Zn": 2.66}, "neighbours": {"Ta": "2 Zn at 2.66 Å, 2 Ge at 2.69 Å and 11 Ta at 2.78 to 3.35 Å", "Zn": "2 Zn at 2.56 Å and 8 Ta at 2.66 Å", "Ge": "2 Ge at 2.56 Å and 8 Ta at 2.69 Å"}, "lowest_mixture_of_other_formulas": [{"formula": "Ta3Ge", "space_group": "P4_2/n", "share_of_atoms": 0.667, "formation_energy_eV_per_atom": -0.329, "structure_is_from": "the Materials Project"}, {"formula": "Ta6Zn7", "space_group": "R-3m", "share_of_atoms": 0.217, "formation_energy_eV_per_atom": -0.154, "structure_is_from": "the Materials Project"}, {"formula": "Ta4Zn3", "space_group": "P6/mmm", "share_of_atoms": 0.117, "formation_energy_eV_per_atom": -0.128, "structure_is_from": "Alexandria"}], "energy_above_that_mixture_meV_per_atom": 56}, "structure": {"cell": {"a": 6.24, "c": 5.112}, "sites": [["Ta", "8m", 0.1554, 0.3408, 0], ["Zn", "2a", 0, 0, 0.25], ["Ge", "2c", 0.5, 0.5, 0.25]], "relaxed_in": "r²SCAN", "before_relaxation": {"source": "a calculated one from the Alexandria database", "space_group": "P4/mcc", "cell": {"a": 6.286, "c": 5.135}, "sites": [["Ta", "8m", 0.155, 0.3412, 0], ["Zn", "2a", 0, 0, 0.25], ["Ge", "2c", 0.5, 0.5, 0.25]]}}, "notes_on_the_results": {"notes": ["No lower state came from starting with parallel spins."]}, "run_times": {"relaxation_and_ground_state": ["The learned potential PET-MAD, first guess at the structure, which DFT may not use (12 atoms): 12 s on 4 vCPUs (AMD EPYC).", "r²SCAN single point, 5 runs (12 atoms): from 14 s (160 k-points, light settings) to 27 s (160 k-points, spin-polarised, light settings) on 4 vCPUs (Intel Xeon), summing to 1.8 min.", "r²SCAN relaxation (12 atoms, 180 k-points, 6 steps): 11 s on 16 vCPUs (AMD EPYC).", "r²SCAN single point with band energies (12 atoms, 250 k-points, bands at 115 k-points): 10 s on 16 vCPUs (AMD EPYC).", "r²SCAN single point with density of states (12 atoms, 108 k-points, 864-point k-mesh for the density of states): 33 s on 4 vCPUs (Intel Xeon).", "r²SCAN+SOC single point with density of states (12 atoms, 108 k-points, 864-point k-mesh for the density of states): 31 s on 16 vCPUs (Intel Xeon).", "Together these used 24 vCPU-minutes."]}}